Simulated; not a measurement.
{"material": "Sb(0001) on Al-ended Nb₂AlC(0001) (211 MAX structure)", "family": "metal films on ceramics with which they would react", "design": {"metal": "Sb(0001)", "substrate": "Nb2AlC(0001):Al"}, "interface": "Sb(0001) on Al-ended Nb₂AlC(0001) (211 MAX structure)", "metal_structure": "α-arsenic", "model": "A clean film on a clean face, at 0 K. It is strained to a common cell with at least six of its atoms to a layer, and never to a smaller one or a multiple of that, even where the two lattices match, so it usually meets the face at many different sites. The work of adhesion is the work to part them, or twice the metal's surface energy if that is less. The contact angle follows from it by the Young–Dupré equation.", "method": "r²SCAN+rVV10 with PAW at 450 eV, in the DFT code. The learned potential PET-MAD searched for the face's reconstruction and the film's placing, and DFT relaxed the lowest that it found, with the ceramic's lower half held and the film's outer layers rigid. There is no dipole correction. Each material's crystal and surface energy, and an insulator's band edges, were calculated once beforehand, and aren't among this design's timed runs.", "check_against_measurements": {"summary": "This method failed its check. On 45 pairs that would react, changes in the work of adhesion were 1.3 J/m² from those of liquid drops, mostly read at second hand, where 0.45 was allowed and predicting none gives 0.94. Under half of the large changes had the right sign. The drops' works were divided by 0.78, for temperature. A real drop lies on the products of its reaction, while this film lies on the unreacted crystal. The angle was not scored, and the height and any barrier are unchecked.", "properties": {}}, "warnings": ["This face's ending names its highest atoms, or an ionic crystal's highest cation, which needn't make up its whole outer plane."], "work_of_adhesion_J_per_m2": 0.6, "work_to_part_J_per_m2": 1.15, "work_to_part_before_sides_relax_J_per_m2": 1.38, "work_to_part_by_PET_MAD_J_per_m2": 0.73, "given_back_as_sides_relax_J_per_m2": {"film": 0.22, "ceramic": 0.01}, "contact_angle_degrees": 0, "metal_surface_energy_J_per_m2": 0.3, "ceramic_surface_energy_mean_of_both_faces_J_per_m2": 2.66, "first_layer_above_highest_ceramic_atom_angstrom": 2.44, "first_layer_to_nearest_ceramic_atom": {"Sb–Nb": {"least_angstrom": 4.26, "mean_angstrom": 4.78, "film_atoms": 7, "film_atoms_near_the_least": 1, "near_means_within_angstrom": 0.35}, "Sb–C": {"least_angstrom": 5.77, "mean_angstrom": 6.03, "film_atoms": 7, "film_atoms_near_the_least": 4, "near_means_within_angstrom": 0.35}, "Sb–Al": {"least_angstrom": 2.74, "mean_angstrom": 2.77, "film_atoms": 7, "film_atoms_near_the_least": 7, "near_means_within_angstrom": 0.35}}, "in_the_top_angstrom_of_a_cell_of_the_bare_face": "1 Al", "area_angstrom2": 108.1, "film_principal_strains": [-0.0242, -0.0242], "angle_as_laid_between_film_shortest_in_plane_bond_and_face_shortest_repeat_degrees": 5.2, "k_mesh": [3, 3, 1], "crystals": ["Nb₂AlC is indexed in P63/mmc, with a = 3.099 Å, c = 13.924 Å, as DFT relaxed it. It started from the Materials Project's entry mp-996162, which PET-MAD relaxed first.", "Sb is indexed in R-3m, with a = 4.328 Å, c = 11.344 Å, as DFT relaxed it. It started from the Crystallography Open Database's entry 9009655, which PET-MAD relaxed first."], "structure_relaxed_by_PET_MAD": {"cell_angstrom": [[-10.846, 2.684, 0.0], [3.099, -10.735, 0.0], [0.0, 0.0, 34.293]], "elements": ["Nb", "Nb", "Nb", "Nb", "Nb", "Nb", "Nb", "Nb", "Nb", "Nb", "Nb", "Nb", "Nb", "C", "C", "C", "C", "C", "C", "C", "C", "C", "C", "C", "C", "C", "Nb", "Nb", "Nb", "Nb", "Nb", "Nb", "Nb", "Nb", "Nb", "Nb", "Nb", "Nb", "Nb", "Al", "Al", "Al", "Al", "Al", "Al", "Al", "Al", "Al", "Al", "Al", "Al", "Al", "Nb", "Nb", "Nb", "Nb", "Nb", "Nb", "Nb", "Nb", "Nb", "Nb", "Nb", "Nb", "Nb", "C", "C", "C", "C", "C", "C", "C", "C", "C", "C", "C", "C", "C", "Nb", "Nb", "Nb", "Nb", "Nb", "Nb", "Nb", "Nb", "Nb", "Nb", "Nb", "Nb", "Nb", "Al", "Al", "Al", "Al", "Al", "Al", "Al", "Al", "Al", "Al", "Al", "Al", "Al", "Sb", "Sb", "Sb", "Sb", "Sb", "Sb", "Sb", "Sb", "Sb", "Sb", "Sb", "Sb", "Sb", "Sb", "Sb", "Sb", "Sb", "Sb", "Sb", "Sb", "Sb", "Sb", "Sb", "Sb", "Sb", "Sb", "Sb", "Sb", "Sb", "Sb", "Sb", "Sb", "Sb", "Sb", "Sb", "Sb", "Sb", "Sb", "Sb", "Sb", "Sb", "Sb"], "positions_angstrom": [[-4.647, -6.26, 5.5], [-6.196, -3.577, 5.5], [-7.746, -0.893, 5.5], [-9.296, 1.791, 5.5], [-1.548, -6.26, 5.5], [-3.098, -3.577, 5.5], [-4.647, -0.893, 5.5], [-3.098, -8.944, 5.5], [1.551, -6.26, 5.5], [0.001, -3.577, 5.5], [-1.548, -0.893, 5.5], [0.001, -8.944, 5.5], [-7.746, -6.26, 5.5], [-4.647, -8.05, 6.677], [-6.197, -5.366, 6.677], [-7.746, -2.682, 6.677], [-9.296, 0.002, 6.677], [-1.548, -8.05, 6.677], [-3.098, -5.366, 6.677], [-4.647, -2.682, 6.677], [-6.197, 0.002, 6.677], [1.55, -8.05, 6.677], [0.001, -5.366, 6.677], [-1.548, -2.682, 6.677], [-3.098, 0.002, 6.677], [-7.746, -8.05, 6.677], [-3.098, -7.155, 7.939], [-4.648, -4.471, 7.939], [-6.198, -1.787, 7.939], [-7.747, 0.896, 7.939], [0.0, -7.155, 7.939], [-1.549, -4.471, 7.939], [-3.098, -1.787, 7.939], [-4.648, 0.896, 7.939], [-7.747, -4.471, 7.939], [-9.296, -1.787, 7.939], [0.0, -1.787, 7.939], [1.55, -9.839, 7.939], [-6.198, -7.155, 7.939], [-4.648, -6.262, 10.19], [-6.198, -3.578, 10.19], [-7.747, -0.895, 10.19], [-9.297, 1.789, 10.19], [-1.55, -6.262, 10.19], [-3.099, -3.578, 10.19], [-4.648, -0.895, 10.19], [-3.099, -8.946, 10.19], [1.55, -6.262, 10.19], [-0.0, -3.578, 10.19], [-1.55, -0.895, 10.19], [-0.0, -8.946, 10.19], [-7.747, -6.262, 10.19], [-3.099, -7.151, 12.438], [-4.654, -4.471, 12.437], [-6.198, -1.79, 12.437], [-7.749, 0.898, 12.438], [0.001, -7.155, 12.447], [-1.549, -4.475, 12.438], [-3.098, -1.783, 12.437], [-4.644, 0.901, 12.44], [-7.752, -4.473, 12.446], [-9.299, -1.793, 12.44], [-0.005, -1.786, 12.438], [1.548, -9.835, 12.447], [-6.205, -7.151, 12.44], [-4.651, -8.047, 13.682], [-6.206, -5.365, 13.691], [-7.752, -2.685, 13.687], [-9.299, 0.002, 13.681], [-1.546, -8.048, 13.69], [-3.101, -5.366, 13.685], [-4.651, -2.68, 13.682], [-6.198, 0.004, 13.68], [1.548, -8.048, 13.696], [0.001, -5.371, 13.692], [-1.549, -2.68, 13.684], [-3.096, 0.009, 13.691], [-10.85, 2.691, 13.689], [-4.652, -6.262, 14.925], [-6.198, -3.575, 14.93], [-7.747, -0.897, 14.926], [-9.3, 1.793, 14.927], [-1.552, -6.26, 14.934], [-3.1, -3.575, 14.898], [-4.649, -0.888, 14.922], [-3.095, -8.942, 14.928], [1.55, -6.265, 14.952], [0.004, -3.577, 14.923], [-1.548, -0.893, 14.932], [0.006, -8.94, 14.952], [-7.753, -6.257, 14.953], [-3.111, -7.188, 17.117], [-4.7, -4.495, 17.104], [-6.209, -1.767, 17.107], [-7.743, 0.889, 17.064], [-0.018, -7.15, 17.134], [-1.503, -4.496, 17.107], [-3.107, -1.728, 17.103], [-4.661, 0.93, 17.104], [-7.735, -4.449, 17.132], [-9.251, -1.788, 17.107], [0.025, -1.78, 17.11], [1.555, -9.858, 17.132], [-6.227, -7.187, 17.106], [-4.802, -7.348, 19.468], [-9.092, -7.742, 19.785], [-6.749, -11.164, 19.463], [-4.26, -14.67, 19.778], [-13.344, -8.252, 19.461], [-10.86, -11.616, 19.239], [-11.531, -4.336, 19.773], [-4.696, -9.805, 21.067], [-8.956, -10.249, 21.237], [-6.465, -13.629, 21.3], [-7.079, -6.358, 21.303], [-12.998, -10.615, 21.231], [-13.765, -3.207, 21.248], [-11.343, -6.775, 21.294], [-5.125, -4.953, 23.501], [-9.331, -5.337, 23.501], [-6.896, -8.787, 23.501], [-4.461, -12.238, 23.501], [-13.537, -5.72, 23.501], [-11.102, -9.171, 23.501], [-8.667, -12.621, 23.501], [-4.904, -7.382, 25.011], [-9.11, -7.765, 25.011], [-6.675, -11.215, 25.011], [-4.24, -14.666, 25.011], [-13.315, -8.148, 25.011], [-10.88, -11.599, 25.011], [-11.544, -4.314, 25.011], [-4.682, -9.81, 27.282], [-8.888, -10.193, 27.282], [-6.453, -13.644, 27.282], [-7.117, -6.359, 27.282], [-13.094, -10.576, 27.282], [-13.758, -3.292, 27.282], [-11.323, -6.742, 27.282], [-5.125, -4.953, 28.793], [-9.331, -5.337, 28.793], [-6.896, -8.787, 28.793], [-4.461, -12.238, 28.793], [-13.537, -5.72, 28.793], [-11.102, -9.171, 28.793], [-8.667, -12.621, 28.793]]}, "structure_relaxed_by_DFT": {"cell_angstrom": [[-10.846, 2.684, 0.0], [3.099, -10.735, 0.0], [0.0, 0.0, 34.293]], "elements": ["Nb", "Nb", "Nb", "Nb", "Nb", "Nb", "Nb", "Nb", "Nb", "Nb", "Nb", "Nb", "Nb", "C", "C", "C", "C", "C", "C", "C", "C", "C", "C", "C", "C", "C", "Nb", "Nb", "Nb", "Nb", "Nb", "Nb", "Nb", "Nb", "Nb", "Nb", "Nb", "Nb", "Nb", "Al", "Al", "Al", "Al", "Al", "Al", "Al", "Al", "Al", "Al", "Al", "Al", "Al", "Nb", "Nb", "Nb", "Nb", "Nb", "Nb", "Nb", "Nb", "Nb", "Nb", "Nb", "Nb", "Nb", "C", "C", "C", "C", "C", "C", "C", "C", "C", "C", "C", "C", "C", "Nb", "Nb", "Nb", "Nb", "Nb", "Nb", "Nb", "Nb", "Nb", "Nb", "Nb", "Nb", "Nb", "Al", "Al", "Al", "Al", "Al", "Al", "Al", "Al", "Al", "Al", "Al", "Al", "Al", "Sb", "Sb", "Sb", "Sb", "Sb", "Sb", "Sb", "Sb", "Sb", "Sb", "Sb", "Sb", "Sb", "Sb", "Sb", "Sb", "Sb", "Sb", "Sb", "Sb", "Sb", "Sb", "Sb", "Sb", "Sb", "Sb", "Sb", "Sb", "Sb", "Sb", "Sb", "Sb", "Sb", "Sb", "Sb", "Sb", "Sb", "Sb", "Sb", "Sb", "Sb", "Sb"], "positions_angstrom": [[-4.647, -6.26, 5.5], [-6.196, -3.577, 5.5], [-7.746, -0.893, 5.5], [-9.296, 1.791, 5.5], [-1.548, -6.26, 5.5], [-3.098, -3.577, 5.5], [-4.647, -0.893, 5.5], [-3.098, -8.944, 5.5], [1.551, -6.26, 5.5], [0.001, -3.577, 5.5], [-1.548, -0.893, 5.5], [0.001, -8.944, 5.5], [-7.746, -6.26, 5.5], [-4.647, -8.05, 6.677], [-6.197, -5.366, 6.677], [-7.746, -2.682, 6.677], [-9.296, 0.002, 6.677], [-1.548, -8.05, 6.677], [-3.098, -5.366, 6.677], [-4.647, -2.682, 6.677], [-6.197, 0.002, 6.677], [1.55, -8.05, 6.677], [0.001, -5.366, 6.677], [-1.548, -2.682, 6.677], [-3.098, 0.002, 6.677], [-7.746, -8.05, 6.677], [-3.098, -7.155, 7.939], [-4.648, -4.471, 7.939], [-6.198, -1.787, 7.939], [-7.747, 0.896, 7.939], [0.0, -7.155, 7.939], [-1.549, -4.471, 7.939], [-3.098, -1.787, 7.939], [-4.648, 0.896, 7.939], [-7.747, -4.471, 7.939], [-9.296, -1.787, 7.939], [0.0, -1.787, 7.939], [1.55, -9.839, 7.939], [-6.198, -7.155, 7.939], [-4.648, -6.262, 10.19], [-6.198, -3.578, 10.19], [-7.747, -0.895, 10.19], [-9.297, 1.789, 10.19], [-1.55, -6.262, 10.19], [-3.099, -3.578, 10.19], [-4.648, -0.895, 10.19], [-3.099, -8.946, 10.19], [1.55, -6.262, 10.19], [0.0, -3.578, 10.19], [-1.55, -0.895, 10.19], [0.0, -8.946, 10.19], [-7.747, -6.262, 10.19], [-3.095, -7.159, 12.415], [-4.655, -4.475, 12.41], [-6.203, -1.792, 12.414], [-7.748, 0.895, 12.411], [0.005, -7.161, 12.434], [-1.545, -4.477, 12.41], [-3.097, -1.782, 12.41], [-4.642, 0.899, 12.421], [-7.755, -4.475, 12.434], [-9.298, -1.797, 12.421], [-0.0, -1.783, 12.415], [1.551, -9.832, 12.434], [-6.205, -7.152, 12.422], [-4.647, -8.053, 13.658], [-6.204, -5.366, 13.677], [-7.755, -2.69, 13.676], [-9.296, 0.002, 13.658], [-1.541, -8.054, 13.677], [-3.097, -5.371, 13.654], [-4.653, -2.684, 13.654], [-6.201, 0.0, 13.657], [1.549, -8.05, 13.702], [0.0, -5.373, 13.677], [-1.548, -2.679, 13.654], [-3.095, 0.005, 13.676], [-10.848, 2.694, 13.678], [-4.644, -6.266, 14.899], [-6.2, -3.573, 14.922], [-7.754, -0.894, 14.904], [-9.293, 1.795, 14.907], [-1.554, -6.266, 14.923], [-3.1, -3.578, 14.877], [-4.655, -0.896, 14.898], [-3.096, -8.953, 14.906], [1.546, -6.263, 14.963], [0.0, -3.571, 14.898], [-1.545, -0.894, 14.922], [0.003, -8.947, 14.962], [-7.748, -6.258, 14.964], [-3.113, -7.165, 17.102], [-4.65, -4.512, 17.074], [-6.193, -1.775, 17.098], [-7.744, 0.891, 17.077], [-0.069, -7.126, 17.135], [-1.514, -4.454, 17.076], [-3.134, -1.766, 17.073], [-4.675, 0.864, 17.09], [-7.69, -4.422, 17.136], [-9.308, -1.745, 17.09], [0.006, -1.801, 17.099], [1.558, -9.915, 17.136], [-6.161, -7.169, 17.091], [-4.686, -7.338, 19.418], [-9.113, -7.747, 19.878], [-6.798, -11.102, 19.421], [-4.237, -14.717, 19.874], [-13.351, -8.358, 19.418], [-10.849, -11.624, 19.135], [-11.492, -4.328, 19.867], [-4.67, -9.819, 20.916], [-9.016, -10.298, 21.252], [-6.427, -13.6, 21.343], [-7.047, -6.416, 21.348], [-12.921, -10.671, 21.246], [-13.75, -3.137, 21.254], [-11.371, -6.78, 21.343], [-5.112, -4.965, 23.569], [-9.318, -5.349, 23.569], [-6.883, -8.799, 23.569], [-4.448, -12.25, 23.569], [-13.524, -5.732, 23.569], [-11.089, -9.183, 23.569], [-8.654, -12.633, 23.569], [-4.891, -7.394, 25.08], [-9.097, -7.777, 25.08], [-6.662, -11.227, 25.08], [-4.227, -14.678, 25.08], [-13.302, -8.16, 25.08], [-10.868, -11.611, 25.08], [-11.532, -4.326, 25.08], [-4.67, -9.822, 27.351], [-8.875, -10.205, 27.351], [-6.44, -13.656, 27.351], [-7.104, -6.371, 27.351], [-13.081, -10.588, 27.351], [-13.745, -3.304, 27.351], [-11.31, -6.754, 27.351], [-5.112, -4.965, 28.861], [-9.318, -5.349, 28.861], [-6.883, -8.799, 28.861], [-4.448, -12.25, 28.861], [-13.524, -5.732, 28.861], [-11.089, -9.183, 28.861], [-8.654, -12.633, 28.861]]}, "work_of_adhesion_is_capped": "The calculated work to part is larger than the metal's own work of cohesion, so the work of adhesion is the latter. The work to part is the interface's, and a margin of under about 0.1 J/m² doesn't settle which would break first.", "notes_on_the_results": {"warnings": ["By PET-MAD's energies of known phases, these two would react, by 0.07 eV an atom. This is their contact before any new phase has grown."]}, "run_times": ["search of a film's placings with PET-MAD (146 atoms): 56 s on 16 vCPUs (AMD EPYC).", "r²SCAN+rVV10 relaxation of a slab, 5 runs (42 to 146 atoms): 35 to 554 s each on 16 vCPUs (AMD EPYC, Intel Xeon)."]}